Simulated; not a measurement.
{"series": "Crystals in P4/mbm with 4 B, 2+8 Ir, 4 Mg and 2 X in the primitive cell: Hall coefficients", "what_changes": "the element X, and at times its site or the structure's type", "about": "These values are gathered from the members' own records, and the series may have further members that aren't given here. A pair of members is compared in the methods that have both. The methods disagree on it if two put it in opposite orders, each by more than any stated margin, and it's otherwise too close to tell if one is within that margin. Signs are counted likewise. A percentage is null where the mean size is within the margin. Agreement between methods doesn't show that they're right.", "quantities": [{"quantity": "the mean weak-field Hall coefficient at 295 K, for equal mean free paths, in 1e-10 m³/C", "methods_and_checks": ["Plane-wave PAW DFT, on perfect crystals at zero pressure, some of which may really be disordered, or stable only at another pressure or temperature. The main method is r²SCAN. Every method takes the main one's 0 K lattice. The transport is semiclassical, and the scattering isn't calculated: all states are assumed to have equal paths. The mean is a third of the Hall tensor's trace, and is negative for electrons. Our Hall coefficients missed their lab check, which was fixed beforehand for equal paths. In 15 nonmagnetic compounds at room temperature, two of them silicides and none an aluminide, the main method's differed from the measured ones by a median 59%, with one sign wrong, and 5 of 14 elements' signs were wrong too. For equal times the compounds' differed by 57%, with no sign wrong. With the phonons' own scattering they differed by 39%, with no sign wrong, in the 14 that gave a value. Most of the measurements are of films or were read off figures, and three doubtful ones were left out. Other studies of three of our worst misses, which we looked for only afterwards, differ from those used by up to tenfold and lie nearer to ours, so these figures may overstate our errors up to twofold."], "members": [{"member": "Mg2Ir5BeB2 (P4/mbm)", "note": "In HSE06 the program warned of a possible lower state, with a gap or unpaired spins, though true metals can get that warning too. None was searched for. At 0 K, finer settings move r²SCAN's Hall tensor for equal times by over 5% of its largest component. In r²SCAN its ρλ differs 3.2-fold between directions, so a polycrystal's Hall coefficient can lie far from this mean.", "r²SCAN": 2.22, "PBEsol": 2.63, "LAK": 1.76, "HSE06": 1.54, "r²SCAN with spin–orbit coupling": 2.67}, {"member": "Mg2Ir5AlB2 (P4/mbm)", "note": "In HSE06 the program warned of a possible lower state, with a gap or unpaired spins, though true metals can get that warning too. None was searched for. For a field along at least one axis, the Hall coefficient's sign depends on the scattering. In r²SCAN its ρλ differs 2.3-fold between directions, so a polycrystal's Hall coefficient can lie far from this mean.", "r²SCAN": 1.72, "PBEsol": 1.63, "LAK": 2.0, "HSE06": 2.7, "r²SCAN with spin–orbit coupling": 2.65}, {"member": "Mg2Ir5SiB2 (P4/mbm)", "note": "In HSE06 the program warned of a possible lower state, with a gap or unpaired spins, though true metals can get that warning too. None was searched for. The mean Hall coefficient's sign depends on the scattering: r²SCAN's for equal paths is the opposite of that for equal times, and so may be wrong. In r²SCAN its bands' parts of the mean Hall coefficient for equal paths nearly cancel, so unequal scattering could change even its sign. In r²SCAN its ρλ differs 2.1-fold between directions, so a polycrystal's Hall coefficient can lie far from this mean.", "r²SCAN": -1.22, "PBEsol": -1.21, "LAK": -0.602, "HSE06": -0.237, "r²SCAN with spin–orbit coupling": 0.983}, {"member": "Mg2TiIr5B2 (P4/mbm)", "note": "In HSE06 the program warned of a possible lower state, with a gap or unpaired spins, though true metals can get that warning too. None was searched for. The mean Hall coefficient's sign depends on the scattering: r²SCAN's for equal paths is the opposite of that for equal times, and so may be wrong. In r²SCAN its ρλ differs 2.1-fold between directions, so a polycrystal's Hall coefficient can lie far from this mean.", "r²SCAN": 1.87, "PBEsol": 1.99, "LAK": 1.89, "HSE06": 1.1, "r²SCAN with spin–orbit coupling": 2.11}, {"member": "Mg2Ir5ZnB2 (P4/mbm)", "note": "In HSE06 the program warned of a possible lower state, with a gap or unpaired spins, though true metals can get that warning too. None was searched for. For a field along at least one axis, the Hall coefficient's sign depends on the scattering. In r²SCAN its ρλ differs 2.8-fold between directions, so a polycrystal's Hall coefficient can lie far from this mean.", "r²SCAN": 0.974, "PBEsol": 1.36, "LAK": 0.701, "HSE06": 0.791, "r²SCAN with spin–orbit coupling": 2.37}, {"member": "Mg2Ir5GaB2 (P4/mbm)", "note": "In HSE06 the program warned of a possible lower state, with a gap or unpaired spins, though true metals can get that warning too. None was searched for.", "r²SCAN": 3.28, "PBEsol": 3.1, "LAK": 3.06, "HSE06": 2.46, "r²SCAN with spin–orbit coupling": 3.04}, {"member": "Mg2Ir5GeB2 (P4/mbm)", "note": "In HSE06 the program warned of a possible lower state, with a gap or unpaired spins, though true metals can get that warning too. None was searched for. For a field along at least one axis, the Hall coefficient's sign depends on the scattering. In r²SCAN its bands' parts of the mean Hall coefficient for equal paths nearly cancel, so unequal scattering could change even its sign. In r²SCAN its ρλ differs 2.2-fold between directions, so a polycrystal's Hall coefficient can lie far from this mean. In LAK and HSE06 the Hall tensor's terms change sharply with energy, which our row of energies may not resolve, so at 295 K it may be 10% off or more.", "r²SCAN": 0.875, "PBEsol": -0.226, "LAK": 1.87, "HSE06": 2.66, "r²SCAN with spin–orbit coupling": 1.98}, {"member": "Mg2Ir5B2As (P4/mbm)", "note": "At 0 K, finer settings move r²SCAN's Hall tensor for equal paths by over 5% of its largest component. In r²SCAN its bands' parts of the mean Hall coefficient for equal paths nearly cancel, so unequal scattering could change even its sign. In r²SCAN its ρλ differs 3.3-fold between directions, so a polycrystal's Hall coefficient can lie far from this mean.", "r²SCAN": -0.375, "PBEsol": -0.431, "LAK": 0.103, "HSE06": 0.226, "r²SCAN with spin–orbit coupling": -0.049}], "agreement": {"margin": 0.05, "all methods": {"on_each_member's_sign": {"agree": 5, "disagree": 3}, "on_each_pair's_order": {"agree": 17, "disagree": 10, "too_close_to_tell": 1}}, "PBEsol against r²SCAN": {"on_each_member's_sign": {"agree": 7, "disagree": 1}, "on_each_pair's_order": {"agree": 28, "disagree": 0}, "mean_difference": -0.0626, "mean_absolute_difference_as_percent_of_the_mean_size": 18.8, "mean_absolute_difference_in_changes_between_members_as_percent_of_their_mean_size": 29.3}, "LAK against r²SCAN": {"on_each_member's_sign": {"agree": 7, "disagree": 1}, "on_each_pair's_order": {"agree": 22, "disagree": 5, "too_close_to_tell": 1}, "mean_difference": 0.18, "mean_absolute_difference_as_percent_of_the_mean_size": 26.7, "mean_absolute_difference_in_changes_between_members_as_percent_of_their_mean_size": 35.3}, "HSE06 against r²SCAN": {"on_each_member's_sign": {"agree": 7, "disagree": 1}, "on_each_pair's_order": {"agree": 20, "disagree": 7, "too_close_to_tell": 1}, "mean_difference": 0.237, "mean_absolute_difference_as_percent_of_the_mean_size": 54.3, "mean_absolute_difference_in_changes_between_members_as_percent_of_their_mean_size": 68.0}, "r²SCAN with spin–orbit coupling against r²SCAN": {"on_each_member's_sign": {"agree": 6, "disagree": 1, "too_close_to_tell": 1}, "on_each_pair's_order": {"agree": 24, "disagree": 3, "too_close_to_tell": 1}, "mean_difference": 0.801, "mean_absolute_difference_as_percent_of_the_mean_size": 55.0, "mean_absolute_difference_in_changes_between_members_as_percent_of_their_mean_size": 53.3}}}, {"quantity": "the mean weak-field Hall coefficient at 295 K, for equal relaxation times, in 1e-10 m³/C", "methods_and_checks": ["Plane-wave PAW DFT, on perfect crystals at zero pressure, some of which may really be disordered, or stable only at another pressure or temperature. The main method is r²SCAN. Every method takes the main one's 0 K lattice. The transport is semiclassical, and the scattering isn't calculated: all states are assumed to have equal times. The mean is a third of the Hall tensor's trace, and is negative for electrons. Our Hall coefficients missed their lab check, which was fixed beforehand for equal paths. In 15 nonmagnetic compounds at room temperature, two of them silicides and none an aluminide, the main method's differed from the measured ones by a median 59%, with one sign wrong, and 5 of 14 elements' signs were wrong too. For equal times the compounds' differed by 57%, with no sign wrong. With the phonons' own scattering they differed by 39%, with no sign wrong, in the 14 that gave a value. Most of the measurements are of films or were read off figures, and three doubtful ones were left out. Other studies of three of our worst misses, which we looked for only afterwards, differ from those used by up to tenfold and lie nearer to ours, so these figures may overstate our errors up to twofold."], "members": [{"member": "Mg2Ir5BeB2 (P4/mbm)", "note": "In HSE06 the program warned of a possible lower state, with a gap or unpaired spins, though true metals can get that warning too. None was searched for. At 0 K, finer settings move r²SCAN's Hall tensor for equal times by over 5% of its largest component. In r²SCAN its ρλ differs 3.2-fold between directions, so a polycrystal's Hall coefficient can lie far from this mean.", "r²SCAN": 1.19, "PBEsol": 2.31, "LAK": 0.734, "HSE06": 1.11, "r²SCAN with spin–orbit coupling": 2.81}, {"member": "Mg2Ir5AlB2 (P4/mbm)", "note": "In HSE06 the program warned of a possible lower state, with a gap or unpaired spins, though true metals can get that warning too. None was searched for. For a field along at least one axis, the Hall coefficient's sign depends on the scattering. In r²SCAN its ρλ differs 2.3-fold between directions, so a polycrystal's Hall coefficient can lie far from this mean.", "r²SCAN": 1.5, "PBEsol": 1.29, "LAK": 1.83, "HSE06": 3.63, "r²SCAN with spin–orbit coupling": 3.42}, {"member": "Mg2Ir5SiB2 (P4/mbm)", "note": "In HSE06 the program warned of a possible lower state, with a gap or unpaired spins, though true metals can get that warning too. None was searched for. The mean Hall coefficient's sign depends on the scattering: r²SCAN's for equal paths is the opposite of that for equal times, and so may be wrong. In r²SCAN its bands' parts of the mean Hall coefficient for equal paths nearly cancel, so unequal scattering could change even its sign. In r²SCAN its ρλ differs 2.1-fold between directions, so a polycrystal's Hall coefficient can lie far from this mean.", "r²SCAN": 3.07, "PBEsol": 3.27, "LAK": 3.39, "HSE06": 3.8, "r²SCAN with spin–orbit coupling": 5.49}, {"member": "Mg2TiIr5B2 (P4/mbm)", "note": "In HSE06 the program warned of a possible lower state, with a gap or unpaired spins, though true metals can get that warning too. None was searched for. The mean Hall coefficient's sign depends on the scattering: r²SCAN's for equal paths is the opposite of that for equal times, and so may be wrong. In r²SCAN its ρλ differs 2.1-fold between directions, so a polycrystal's Hall coefficient can lie far from this mean.", "r²SCAN": -1.12, "PBEsol": -1.12, "LAK": -1.08, "HSE06": -1.32, "r²SCAN with spin–orbit coupling": -3.0}, {"member": "Mg2Ir5ZnB2 (P4/mbm)", "note": "In HSE06 the program warned of a possible lower state, with a gap or unpaired spins, though true metals can get that warning too. None was searched for. For a field along at least one axis, the Hall coefficient's sign depends on the scattering. In r²SCAN its ρλ differs 2.8-fold between directions, so a polycrystal's Hall coefficient can lie far from this mean.", "r²SCAN": 1.38, "PBEsol": 1.56, "LAK": 1.15, "HSE06": 1.42, "r²SCAN with spin–orbit coupling": 2.56}, {"member": "Mg2Ir5GaB2 (P4/mbm)", "note": "In HSE06 the program warned of a possible lower state, with a gap or unpaired spins, though true metals can get that warning too. None was searched for.", "r²SCAN": 3.09, "PBEsol": 3.12, "LAK": 2.88, "HSE06": 3.59, "r²SCAN with spin–orbit coupling": 4.82}, {"member": "Mg2Ir5GeB2 (P4/mbm)", "note": "In HSE06 the program warned of a possible lower state, with a gap or unpaired spins, though true metals can get that warning too. None was searched for. For a field along at least one axis, the Hall coefficient's sign depends on the scattering. In r²SCAN its bands' parts of the mean Hall coefficient for equal paths nearly cancel, so unequal scattering could change even its sign. In r²SCAN its ρλ differs 2.2-fold between directions, so a polycrystal's Hall coefficient can lie far from this mean. In LAK and HSE06 the Hall tensor's terms change sharply with energy, which our row of energies may not resolve, so at 295 K it may be 10% off or more.", "r²SCAN": 3.93, "PBEsol": 4.03, "LAK": 4.29, "HSE06": 5.06, "r²SCAN with spin–orbit coupling": 6.24}, {"member": "Mg2Ir5B2As (P4/mbm)", "note": "At 0 K, finer settings move r²SCAN's Hall tensor for equal paths by over 5% of its largest component. In r²SCAN its bands' parts of the mean Hall coefficient for equal paths nearly cancel, so unequal scattering could change even its sign. In r²SCAN its ρλ differs 3.3-fold between directions, so a polycrystal's Hall coefficient can lie far from this mean.", "r²SCAN": -1.25, "PBEsol": -1.07, "LAK": -1.38, "HSE06": -0.543, "r²SCAN with spin–orbit coupling": -2.66}], "agreement": {"margin": 0.05, "all methods": {"on_each_member's_sign": {"agree": 8, "disagree": 0}, "on_each_pair's_order": {"agree": 22, "disagree": 4, "too_close_to_tell": 2}}, "PBEsol against r²SCAN": {"on_each_member's_sign": {"agree": 8, "disagree": 0}, "on_each_pair's_order": {"agree": 23, "disagree": 3, "too_close_to_tell": 2}, "mean_difference": 0.2, "mean_absolute_difference_as_percent_of_the_mean_size": 12.2, "mean_absolute_difference_in_changes_between_members_as_percent_of_their_mean_size": 17.2}, "LAK against r²SCAN": {"on_each_member's_sign": {"agree": 8, "disagree": 0}, "on_each_pair's_order": {"agree": 27, "disagree": 0, "too_close_to_tell": 1}, "mean_difference": 0.003, "mean_absolute_difference_as_percent_of_the_mean_size": 12.6, "mean_absolute_difference_in_changes_between_members_as_percent_of_their_mean_size": 16.3}, "HSE06 against r²SCAN": {"on_each_member's_sign": {"agree": 8, "disagree": 0}, "on_each_pair's_order": {"agree": 25, "disagree": 1, "too_close_to_tell": 2}, "mean_difference": 0.62, "mean_absolute_difference_as_percent_of_the_mean_size": 33.4, "mean_absolute_difference_in_changes_between_members_as_percent_of_their_mean_size": 39.1}, "r²SCAN with spin–orbit coupling against r²SCAN": {"on_each_member's_sign": {"agree": 8, "disagree": 0}, "on_each_pair's_order": {"agree": 25, "disagree": 2, "too_close_to_tell": 1}, "mean_difference": 0.986, "mean_absolute_difference_as_percent_of_the_mean_size": 87.5, "mean_absolute_difference_in_changes_between_members_as_percent_of_their_mean_size": 80.9}}}, {"quantity": "the transverse magnetoresistance at 295 K, in 10 T and for a path of 10 nm, in %", "methods_and_checks": ["Plane-wave PAW DFT, on perfect crystals at zero pressure, some of which may really be disordered, or stable only at another pressure or temperature. The main method is r²SCAN. Every method takes the main one's 0 K lattice. The transport is semiclassical, and the scattering isn't calculated: all states are assumed to have equal paths. It's a mean over three axes at right angles, and has no lab check."], "members": [{"member": "Mg2Ir5BeB2 (P4/mbm)", "note": "In HSE06 the program warned of a possible lower state, with a gap or unpaired spins, though true metals can get that warning too. None was searched for.", "r²SCAN": 5.6, "PBEsol": 5.2, "LAK": 5.6, "HSE06": 5.3, "r²SCAN with spin–orbit coupling": 5.2}, {"member": "Mg2Ir5AlB2 (P4/mbm)", "note": "In HSE06 the program warned of a possible lower state, with a gap or unpaired spins, though true metals can get that warning too. None was searched for.", "r²SCAN": 4.8, "PBEsol": 4.8, "LAK": 5.0, "HSE06": 4.3, "r²SCAN with spin–orbit coupling": 5.4}, {"member": "Mg2Ir5SiB2 (P4/mbm)", "note": "In HSE06 the program warned of a possible lower state, with a gap or unpaired spins, though true metals can get that warning too. None was searched for.", "r²SCAN": 3.7, "PBEsol": 3.7, "LAK": 3.6, "HSE06": 3.6, "r²SCAN with spin–orbit coupling": 4.3}, {"member": "Mg2TiIr5B2 (P4/mbm)", "note": "In HSE06 the program warned of a possible lower state, with a gap or unpaired spins, though true metals can get that warning too. None was searched for.", "r²SCAN": 2.7, "PBEsol": 2.8, "LAK": 2.8, "HSE06": 2.5, "r²SCAN with spin–orbit coupling": 3.7}, {"member": "Mg2Ir5ZnB2 (P4/mbm)", "note": "In HSE06 the program warned of a possible lower state, with a gap or unpaired spins, though true metals can get that warning too. None was searched for.", "r²SCAN": 5.4, "PBEsol": 5.3, "LAK": 5.4, "HSE06": 5.2, "r²SCAN with spin–orbit coupling": 5.1}, {"member": "Mg2Ir5GaB2 (P4/mbm)", "note": "In HSE06 the program warned of a possible lower state, with a gap or unpaired spins, though true metals can get that warning too. None was searched for.", "r²SCAN": 3.9, "PBEsol": 4.2, "LAK": 3.7, "HSE06": 3.3, "r²SCAN with spin–orbit coupling": 4.8}, {"member": "Mg2Ir5GeB2 (P4/mbm)", "note": "In HSE06 the program warned of a possible lower state, with a gap or unpaired spins, though true metals can get that warning too. None was searched for.", "r²SCAN": 3.7, "PBEsol": 3.8, "LAK": 3.6, "HSE06": 3.6, "r²SCAN with spin–orbit coupling": 4.4}, {"member": "Mg2Ir5B2As (P4/mbm)", "r²SCAN": 4.7, "PBEsol": 4.8, "LAK": 4.3, "HSE06": 4.2, "r²SCAN with spin–orbit coupling": 5.4}], "agreement": {"margin": 0.01, "all methods": {"on_each_member's_sign": {"agree": 8, "disagree": 0}, "on_each_pair's_order": {"agree": 19, "disagree": 7, "too_close_to_tell": 2}}, "PBEsol against r²SCAN": {"on_each_member's_sign": {"agree": 8, "disagree": 0}, "on_each_pair's_order": {"agree": 25, "disagree": 1, "too_close_to_tell": 2}, "mean_difference": 0.0125, "mean_absolute_difference_as_percent_of_the_mean_size": 3.2, "mean_absolute_difference_in_changes_between_members_as_percent_of_their_mean_size": 19.1}, "LAK against r²SCAN": {"on_each_member's_sign": {"agree": 8, "disagree": 0}, "on_each_pair's_order": {"agree": 27, "disagree": 0, "too_close_to_tell": 1}, "mean_difference": -0.0625, "mean_absolute_difference_as_percent_of_the_mean_size": 3.2, "mean_absolute_difference_in_changes_between_members_as_percent_of_their_mean_size": 18.5}, "HSE06 against r²SCAN": {"on_each_member's_sign": {"agree": 8, "disagree": 0}, "on_each_pair's_order": {"agree": 25, "disagree": 2, "too_close_to_tell": 1}, "mean_difference": -0.313, "mean_absolute_difference_as_percent_of_the_mean_size": 7.2, "mean_absolute_difference_in_changes_between_members_as_percent_of_their_mean_size": 19.8}, "r²SCAN with spin–orbit coupling against r²SCAN": {"on_each_member's_sign": {"agree": 8, "disagree": 0}, "on_each_pair's_order": {"agree": 22, "disagree": 4, "too_close_to_tell": 2}, "mean_difference": 0.475, "mean_absolute_difference_as_percent_of_the_mean_size": 15.1, "mean_absolute_difference_in_changes_between_members_as_percent_of_their_mean_size": 49.2}}}]}